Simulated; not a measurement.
{"formula": "Cu2ZnSiTe2S2", "space_group": "C2", "property": "band gap's change with temperature", "method": {"name": "the non-adiabatic theory of Allen, Heine and Cardona, with r²SCAN's electrons and harmonic phonons from displaced atoms in a supercell, and a learned potential's thermal expansion", "program": "VASP 6.6.1, with our DFT code for the Born charges, the electronic permittivity and the expansion's effect on the gap; UPET 0.3.1 for the learned potentials; phonopy 4.13.0 to test the phonons; and our own scripts for the force constants, the longest polar waves, Fröhlich's estimate and the expansion", "known_error": "In our tests on tetrahedral group IV, III–V and II–VI semiconductors, 12 slopes near 300 K were typically 12% off measurement, mostly too gentle, and 15 zero-point shifts 40% off (most against the values in Miglio et al., arXiv:2011.12765), mostly too large in size, but other crystals may err far more: in LiH the method missed nearly all of the gap's measured fall from 0 to 300 K."}, "notes": ["Each shift, and each change of the cell, is from the static crystal, whose atoms are at rest. A band edge's shift is positive upward in energy. The edges' wave vectors are the ground state's, and a real or warm crystal may order its valleys otherwise. Excitons, spin–orbit coupling and the phonons' anharmonicity are left out.", "The thermal expansion is by the quasi-harmonic approximation to first order, in the learned potential PET-OMAD, on a structure that the potential relaxed and DFT didn't. Its strains are put on the cell that is given, and DFT gives their effect on the gap.", "Such potentials' expansions are typically 10 to 20% off measurement, and sometimes far more, and they often err on which axis expands more.", "The phonons were calculated in one supercell, of 64 atoms and with one wave vector for its electrons, and interpolated to a mesh of 16×16×16, with a correction for longer polar waves.", "The interpolation has the atoms' dipoles but not their quadrupoles, which overstates the piezoelectric coupling to sound, and can steepen the gap's fall by a few hundredths of a meV/K.", "With Te, spin–orbit coupling can change an edge and its shift.", "The real gap of some compounds of Cu widens with warming. If this is such a crystal, even the slope's sign may be wrong. After our tests, and with our DFT code, this method gave PbTe +0.03 meV/K in all and −0.08 at a fixed lattice, against a measured +0.3 to +0.5 (quoted in arXiv:1809.02643).", "Fröhlich's binding, αħω, is what the field of the polar phonons alone would give a carrier at its band edge, and is only for comparison. Its mass is the square of the mean of √m over directions and over the edge's bands, a polar phonon's energy from the edge.", "The gap at 300 K is the ground state's gap without spin–orbit coupling plus the shift, so it has that gap's error.", "The remaining notes are on the crystal's structure and ground state.", "r²SCAN puts Cu's and Ag's filled d levels too high, so such a compound's gap is typically 0.6 to 1.1 eV too narrow, and can close."], "values": {"slope_at_300_K_meV_per_K": -0.34, "zero_point_shift_meV": -75, "shift_at_300_K_meV": -137, "change_from_0_to_300_K_meV": -62, "band_gap_at_300_K_in_r²SCAN_eV": 0.97, "by_vibrations_at_a_fixed_lattice": {"slope_at_300_K_meV_per_K": -0.25, "zero_point_shift_meV": -54, "shift_at_300_K_meV": -103}, "by_thermal_expansion": {"slope_at_300_K_meV_per_K": -0.09, "zero_point_shift_meV": -21, "shift_at_300_K_meV": -34}, "valence_edge_at_a_fixed_lattice": {"at": "Γ", "slope_at_300_K_meV_per_K": 0.03, "zero_point_shift_meV": 16, "shift_at_300_K_meV": 19}, "conduction_edge_at_a_fixed_lattice": {"at": "Γ", "slope_at_300_K_meV_per_K": -0.22, "zero_point_shift_meV": -38, "shift_at_300_K_meV": -83}, "frohlich_coupling": {"hole": 0.49, "electron": 0.21}, "frohlich_binding_meV": {"hole": 16, "electron": 7}, "frohlich_mass_m_e": {"hole": 0.91, "electron": 0.17}, "mean_electronic_permittivity": 8.8, "mean_static_permittivity": 11.1, "mean_polar_phonon_meV": 32, "mean_phonon_meV": 23, "rms_displacement_along_one_axis_pm": {"Si": {"0 K": 4.9, "300 K": 8.8}, "S": {"0 K": 5.0, "300 K": 9.4}, "Cu": {"0 K": 5.3, "300 K": 12.5}, "Zn": {"0 K": 4.9, "300 K": 11.3}, "Te": {"0 K": 3.8, "300 K": 9.3}}, "volume_change_in_a_learned_potential_percent": {"0 K": 0.57, "300 K": 1.1}, "axes_change_at_300_K_in_a_learned_potential_percent": {"a": 0.89, "b": 0.05, "c": 0.07}}, "structure": {"cell": {"a": 12.405, "b": 5.602, "c": 5.575, "beta": 115.35}, "sites": [["Cu", "4c", 0.2496, 0, 0.3062], ["Zn", "2a", 0, 0.4745, 0], ["Si", "2b", 0, 0.0402, 0.5], ["Te", "4c", 0.1335, 0.7689, 0.871], ["S", "4c", 0.1192, 0.245, 0.383]], "relaxed_in": "r²SCAN", "starting_structure": "a calculated one from the Open Quantum Materials Database"}, "ground_state": {"method": "r²SCAN", "program": "our DFT code", "energy_above_hull_meV_per_atom": 54, "band_gap_eV": 1.11, "band_gap_with_spin_orbit_eV": 1.04, "magnetic_order": "none"}, "notes_on_the_results": {"notes": ["A second learned potential, PET-MAD, gives its own expansion, likewise of a structure that it relaxed, which moves the gap by −23 meV at 0 K and −48 meV at 300 K, with a slope of −0.128 meV/K.", "Halving that mesh moves the shifts at 0 and 300 K by 5 and 2 meV, and the slope by 0.02 meV/K.", "In VASP's runs for the vibrations, the gap between the wave vectors of the ground state's edges is 1.11 eV before any shift."]}, "run_times": {"this_property": ["Our DFT code, r²SCAN single point, 8 runs (8 atoms): from 16 s (128 k-points) to 19 s (216 k-points) on 4 vCPUs (AMD EPYC), summing to 2.4 min.", "Our DFT code, r²SCAN DFPT permittivity and Born charges with their ground state (8 atoms, 128 k-points, further k-points of its own for the field's response): 73 s on 16 vCPUs (AMD EPYC).", "The learned potential PET-OMAD, relaxation, and quasi-harmonic phonons in supercells (8-atom unit cell): 87 s on 4 vCPUs (AMD EPYC).", "Our DFT code, r²SCAN single point with band energies, 9 runs (8 atoms, 48 k-points): from 9 s (bands at 8 k-points) to 17 s (bands at 64 k-points) on 4 vCPUs (AMD EPYC), summing to 2.2 min.", "The learned potential PET-MAD, relaxation, and quasi-harmonic phonons in supercells (8-atom unit cell): 1.7 min on 4 vCPUs (AMD EPYC).", "Our DFT code, r²SCAN single point with band energies, 2 runs (8 atoms, 48 k-points): 12 s (bands at 15 k-points) and 15 s (bands at 7 k-points) on 4 vCPUs (AMD EPYC)."]}}